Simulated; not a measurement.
{"formula": "In3GaAs4", "space_group": "P-43m", "property": "point defect", "of": {"defect": "Mg on Ga's site"}, "method": {"name": "r²SCAN+rVV10 supercell at one k-point, searched from several starting structures in PBEsol, corrected for its size, and set against HSE06's band edges", "program": "VASP 6.6.1, with our DFT code for the band edges and the permittivity, and pydefect 0.10.1 for the correction", "known_error": "Twenty-four acceptors' levels were 0.26 eV from measured ones on average, and mostly too deep; formation energies were 0.5 eV off for Schottky and Frenkel pairs, nearly all in halides, and a like calculation of neutral oxygen vacancies was 0.8 eV off."}, "notes": ["Charges from +1 to −1 were calculated, in a supercell of 48 atoms whose images lie 10.3 Å apart. There, at one mean-value k-point, away from Γ, VASP relaxed six defect structures with PBEsol, and then, with r²SCAN+rVV10, the best at each charge that the defect held. A relaxation stops, often at its first step in the second functional, once it is predicted to gain under 4 meV more in the first or 8 meV in the second, and that gain is counted. One that runs out of steps may have up to 50 meV left. The size correction (after Kumagai and Oba) uses a static permittivity of 14.5, from our DFT code's perturbation theory with r²SCAN. That functional gives this crystal a direct gap of only 0.28 eV, so the permittivity is a rough one, from a coarse k-mesh that avoids the points of high symmetry.", "Only the nearest neighbours are listed, so longer bonds may be left out."], "caution": "The crystal's structure or ground state is in some doubt; see the notes after the results.", "values": {"host_band_gap_eV": 0.58, "stable_charges": [0, -1], "transition_levels": [{"charges": "0/-1", "above_valence_band_eV": 0.03, "below_conduction_band_eV": 0.55, "kind": "shallow acceptor"}], "formation_energy_with_fermi_level_at_valence_band_top_eV": {"0": 0.66, "-1": 0.69}, "formation_energy_with_fermi_level_in_mid_gap_eV": 0.4, "growth_for_these_energies": {"favours_the_defect": "most", "chemical_potentials_from_elements_at_0_K_eV": {"Mg": -1.26, "Ga": -0.82}, "in_equilibrium_with": ["the phases into which the crystal would decompose, in its place", "solid InAs from the Materials Project", "solid Mg₃As₂ from the Materials Project", "solid MgAs₄ from the Materials Project"]}}, "structure": {"cell": {"a": 5.973}, "sites": [["In", "3c", 0, 0.5, 0.5], ["Ga", "1a", 0, 0, 0], ["As", "4e", 0.2395, 0.2395, 0.2395]], "relaxed_in": "r²SCAN+rVV10", "starting_structure": "an ordered model of a disordered alloy, made by putting other elements into a structure from the Materials Project or the Crystallography Open Database and relaxing it with the learned potential PET-OMat"}, "ground_state": {"method": "r²SCAN+rVV10", "program": "our DFT code", "energy_above_hull_meV_per_atom": 15, "magnetic_order": "none"}, "notes_on_the_results": {"notes": ["Aligned by the mean electrostatic potential, HSE06's valence-band top lies 0.14 eV below r²SCAN+rVV10's, and its conduction-band bottom 0.18 eV above r²SCAN+rVV10's, whose gap is 0.26 eV with the supercell's settings. Unless it is said below, a deep level stays put while those edges move, so its depth changes by that edge's shift.", "The level (0/−1) is shallow: no deeper state of its hole was found by a search that began in PBEsol, and a hydrogen-like model with a calculated band mass of 0.42 free-electron masses binds it by roughly 0.027 eV.", "At a charge of −1, it has 4 As at 2.58 Å, where Ga had 4 As at 2.48 Å.", "These energies put the crystal 15 meV per atom above its competing phases of other formulas, which is within the functional's error, so it is taken as level with them, which narrows the chemical potentials' range or fixes them.", "The remaining notes are on the crystal's structure and ground state.", "In r²SCAN+rVV10, a gap as narrow as this crystal's is often half the real one, or less."]}, "run_times": {"this_property": ["Our DFT code, r²SCAN single point, 2 runs (8 atoms): 9 s (54 k-points) and 15 s (256 k-points) on 4 vCPUs (Intel Xeon).", "Our DFT code, r²SCAN single point with band energies, 4 runs (8 atoms): from 9 s (5×5×5 k-mesh, bands at 4 k-points) to 16 s (108 k-points, bands at 51 k-points) on 4 vCPUs, summing to 47 s.", "Our DFT code, HSE06 single point with band energies, 2 runs (8 atoms, 5×5×5 k-mesh): 37 s (bands at 1 k-point) and 44 s (bands at 3 k-points) on 16 vCPUs (AMD EPYC).", "Our DFT code, r²SCAN DFPT permittivity and Born charges with their ground state (8 atoms, 54 k-points): 3.3 min on 4 vCPUs (Intel Xeon).", "Our DFT code, r²SCAN DFPT Γ-point phonons with their ground state (8 atoms, 54 k-points): 17 min on 4 vCPUs (Intel Xeon).", "pydefect, finite-size charge corrections, 5 runs: 2 to 3 s each on 4 vCPUs (Intel Xeon), summing to 11 s.", "Its runs, timed or not, include those on the perfect crystal, and any on an element, but not those behind its hull of competing phases."]}}